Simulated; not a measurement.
{"formula": "WRuB", "space_group": "Pnma", "property": "Mössbauer parameters", "of": {"nucleus": "99Ru"}, "method": {"name": "r²SCAN", "program": "dft", "known_error": "In our tests its isomer shifts missed 11 measured ones by 0.06 mm/s on average, of a range of 1.9."}, "notes": ["The parameters are for atoms at rest. Velocities are for the γ ray of 89.4 keV. The coupling is eQVzz, for the excited level's tabulated quadrupole moment Q of +231 mb (Stone, IAEA, INDC(NDS)-0833, 2021).", "The isomer shift is against Ru metal, from the density at the nucleus by a straight line that is fitted to the measured shifts of 11 sites. Four of those are complex ions, which we calculated in salts of our own choice. We haven't compared this nucleus's calculated couplings with measured ones.", "Spin–orbit coupling is left out, which can move the gradients at and beside W. In our tests it moved some heavy elements' by next to nothing, and Bi's in Bi₂Se₃ by over half."], "values": {"sites": {"Ru": {"isomer_shift_mm_per_s": -0.07, "quadrupole_coupling_mm_per_s": -0.53, "Vzz_1e21_V_per_m2": -6.85, "asymmetry": 0.21, "Vzz_axis": "along c"}}}, "structure": {"cell": {"a": 6.872, "b": 2.822, "c": 7.228}, "sites": [["W", "4c", 0.0122, 0.25, 0.1724], ["Ru", "4c", 0.169, 0.25, 0.5322], ["B", "4c", 0.2624, 0.25, 0.8224]], "relaxed_in": "r²SCAN", "starting_structure": "a calculated one, made by putting other elements into a structure from the Materials Project or the Crystallography Open Database and relaxing it with the learned potential PET-OMat"}, "ground_state": {"method": "r²SCAN", "program": "dft", "energy_above_hull_meV_per_atom": 51, "magnetic_order": "none"}, "notes_on_the_results": {"notes": ["By Löwdin's projections, Ru's d orbitals hold 7.17 electrons, and dxy + dx²−y² − (dxz + dyz)/2 − dz² is +0.09, with z along the axis of Vzz. These counts move charge from anions to cations, so they compare only between sites with like neighbours, and to about 0.03 electron. A positive imbalance makes Vzz more positive, but uneven p orbitals, which aren't counted, often outweigh it.", "The remaining notes are on the crystal's structure and ground state.", "Another structure of this formula, one from Alexandria in space group C2/m, lies 19 meV per atom below the crystal."]}, "run_times": {"this_property": ["r²SCAN single point with electric field gradients (12 atoms, 1,344 k-points): 13 s on 16 vCPUs (AMD EPYC).", "r²SCAN single point with electric field gradients (12 atoms, 600 k-points): 22 s on 4 vCPUs (AMD EPYC).", "r²SCAN single point (12 atoms, 600 k-points): 17 s on 4 vCPUs (AMD EPYC).", "Together these used 6.1 vCPU-minutes."]}}